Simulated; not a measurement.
{"formula": "Hf2RuSi2", "space_group": "Immm", "property": "electric field gradients and quadrupole couplings", "method": {"name": "r²SCAN", "program": "dft", "known_error": "In our tests on 74 crystals, 83 quadrupole couplings of various elements lay typically 10% from the measured ones, and within 25% four times in five, though small ones can be far off."}, "notes": ["The gradients are for atoms at rest. Vzz is the tensor's principal value of largest size. A coupling is the size of eQVzz/h, for the isotope's tabulated quadrupole moment Q (Stone, IAEA, INDC(NDS)-0833, 2021).", "Spin–orbit coupling is left out, which can move the gradients at and beside Hf. In our tests it moved some heavy elements' by next to nothing, and Bi's in Bi₂Se₃ by over half."], "caution": "Some of these results are doubtful; see the notes after them.", "structure": {"cell": {"a": 3.818, "b": 5.228, "c": 8.121}, "sites": [["Hf", "4i", 0, 0, 0.2934], ["Ru", "2b", 0, 0.5, 0.5], ["Si", "4g", 0, 0.2722, 0]], "relaxed_in": "r²SCAN", "starting_structure": "a calculated one from the Alexandria database"}, "values": {"sites": {"Hf": {"Vzz_1e21_V_per_m2": 5.17, "asymmetry": 0.37, "Vzz_axis": "along a", "isotope": "177Hf", "quadrupole_coupling_size_MHz": 422, "highest_NQR_line_MHz": 89.1}, "Ru": {"Vzz_1e21_V_per_m2": 3.18, "asymmetry": 0.58, "isotope": "101Ru", "quadrupole_coupling_size_MHz": 35.4, "highest_NQR_line_MHz": 10.0}, "Si": {"Vzz_1e21_V_per_m2": 2.56, "asymmetry": 0.99}}}, "ground_state": {"method": "r²SCAN", "program": "dft", "energy_above_hull_meV_per_atom": 38, "magnetic_order": "none"}, "notes_on_the_results": {"notes": ["At Ru and Si, a coarser mesh of k-points may change the gradient by up to a quarter, or by 0.04 × 10²¹ V/m² where it is small.", "Where the asymmetry is near 1, Vzz's sign and axis say little.", "The remaining notes are on the crystal's structure and ground state.", "Another structure of this formula, one from OQMD in space group P4/mbm, lies 23 meV per atom below the crystal."]}, "run_times": {"this_property": ["r²SCAN single point with electric field gradients (5 atoms, 5,400 k-points): 27 s on 16 vCPUs (Intel Xeon).", "r²SCAN single point with electric field gradients (5 atoms, 2,304 k-points): 34 s on 4 vCPUs (Intel Xeon).", "Together these used 9.5 vCPU-minutes."]}}